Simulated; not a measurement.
{"formula": "BaSr3Bi2O", "space_group": "I4mm", "property": "relaxed structure and formation energy", "method": {"name": "r²SCAN+rVV10", "program": "our DFT code", "known_error": "On compounds with a large volume per atom in our tests, it missed measured formation enthalpies by 0.06 eV per atom and volumes by 1.7% on average. Its competing phases and elements may have used one too. Put on one zero, their energies agreed within 0.13 meV per atom in nine of ten, but about one magnetic run in fifty ended in another state."}, "notes": ["A learned potential took the relaxation's first steps, and DFT finished it. No distortion of lower symmetry was looked for, except any that an order of spins or orbitals brings, so the crystal may be unstable against one.", "The values with spin–orbit coupling rest on a further run, with no atom moved. All the others leave it out. In our tests on six compounds, our DFT code and VASP differed by 0.01 eV per atom on average in the coupling's effect on the formation energy.", "The hull is built from a list of measured and predicted phases of these elements, in the same method. Most of those were relaxed by a learned potential and then loosely by DFT, which in a few left the potential's cell as it was.", "Without spin–orbit coupling, which lowers free atoms of Tl, Pb, Bi and Po, the cohesive energy is too high.", "A label such as Sr1 counts that element's sites, in the structure's order.", "Our list of phases has no other structure of this formula, so none was compared.", "Its two gaps alone don't show whether spin–orbit coupling has inverted the bands.", "Without spin–orbit coupling, the gap in r²SCAN+rVV10 of a compound of Pb, Bi or Po can be far wider than the real one, as it is in PbTe and Bi₂Te₃.", "With spin–orbit coupling a gap in r²SCAN+rVV10 is usually too narrow, unless the bands are inverted, so it needn't be nearer the real one than the gap without."], "values": {"formation_energy_eV_per_atom": -1.763, "energy_above_hull_meV_per_atom": 0, "cohesive_energy_eV_per_atom": 4.05, "band_gap_eV": 1.04, "gap_is_direct": true, "least_direct_gap_eV": 1.04, "density_g_per_cm3": 6.07, "volume_Å3_per_atom": 32.61, "magnetic_order": "none", "formation_energy_with_spin_orbit_eV_per_atom": -1.745, "band_gap_with_spin_orbit_eV": 0.52, "least_direct_gap_with_spin_orbit_eV": 0.52, "dimensions_of_bonding": 3, "is_polar": true, "nearest_neighbours_Å": {"Sr–O": 2.53, "Ba–Bi": 3.42, "Sr–Bi": 3.47}, "neighbours": {"Ba": "5 Bi (1 at 3.42 and 4 at 3.63 Å) and 1 O at 3.44 Å", "Sr1": "1 O at 2.57 Å and 5 Bi (4 at 3.59 and 1 at 3.67 Å)", "Sr2": "2 O at 2.53 Å (168° apart) and 4 Bi (2 at 3.47 and 2 at 3.53 Å)", "Bi1": "5 Sr (4 at 3.53 and 1 at 3.67 Å) and 4 Ba at 3.63 Å", "Bi2": "1 Ba at 3.42 Å and 8 Sr (4 at 3.47 and 4 at 3.59 Å)", "O": "5 Sr (4 at 2.53 and 1 at 2.57 Å) and 1 Ba at 3.44 Å [OSr₅Ba octahedron, uneven bonds, angles 84 to 96°]"}, "shortest_distances_of_other_pairs_Å": {"Sr–Sr": 3.56}, "lowest_mixture_of_other_formulas": [{"formula": "Sr4Bi2O", "space_group": "I4mm", "share_of_atoms": 0.5, "formation_energy_eV_per_atom": -1.739, "structure_is_from": "the Materials Project"}, {"formula": "Ba2Sr2Bi2O", "space_group": "I4/mmm", "share_of_atoms": 0.5, "formation_energy_eV_per_atom": -1.783, "structure_is_from": "Alexandria"}], "energy_above_that_mixture_meV_per_atom": -2}, "structure": {"cell": {"a": 5.041, "c": 17.966}, "sites": [["Ba", "2a", 0, 0, 0], ["Sr", "2a", 0, 0, 0.3346], ["Sr", "4b", 0, 0.5, 0.1768], ["Bi", "2a", 0, 0, 0.5391], ["Bi", "2a", 0, 0, 0.8094], ["O", "2a", 0, 0, 0.1913]], "relaxed_in": "r²SCAN+rVV10", "before_relaxation": {"source": "a calculated one, made by putting other elements into a structure from the Materials Project or the Crystallography Open Database and relaxing it with the learned potential PET-OMat", "space_group": "I4mm", "cell": {"a": 5.099, "c": 18.202}, "sites": [["Ba", "2a", 0, 0, 0], ["Sr", "2a", 0, 0, 0.3351], ["Sr", "4b", 0, 0.5, 0.1782], ["Bi", "2a", 0, 0, 0.5407], ["Bi", "2a", 0, 0, 0.8105], ["O", "2a", 0, 0, 0.1942]]}}, "notes_on_the_results": {"notes": ["The formation energy is relative to bcc Ba, fcc Sr (ferromagnetic in r²SCAN+rVV10, unlike the real metal; the moments lower it by about 8 meV per atom), rhombohedral Bi and O₂ molecules.", "No moments survive from a start with parallel spins.", "The band gap is direct, at the zone-boundary point k = (0, 0, 1). Here k is in the reciprocal axes of the conventional cell."]}, "run_times": {"relaxation_and_ground_state": ["The learned potential PET-MAD, first guess at the structure, which DFT may not use (7 atoms): 12 s on 4 vCPUs (Intel Xeon).", "Our DFT code, r²SCAN+rVV10 single point, 3 runs (7 atoms): from 11 s (32 k-points) to 14 s (243 k-points) on 4 vCPUs (AMD EPYC), summing to 39 s.", "Our DFT code, r²SCAN+rVV10 relaxation (7 atoms, 75 k-points, 5 steps): 14 s on 4 vCPUs (AMD EPYC).", "Our DFT code, r²SCAN+rVV10 single point with band energies, 4 runs (7 atoms, 75 k-points): from 8 s (bands at 11 k-points) to 17 s (bands at 50 k-points) on 4 vCPUs (AMD EPYC), summing to 42 s.", "Our DFT code, r²SCAN+rVV10+SOC single point with band energies (7 atoms, 32 k-points, bands at 7 k-points): 25 s on 4 vCPUs (AMD EPYC).", "Our DFT code, r²SCAN+rVV10+SOC single point with band energies (7 atoms, 32 k-points, with a search for the band edges over many further k-points): 13 s on 16 vCPUs (AMD EPYC).", "Together these used 12 vCPU-minutes."]}}